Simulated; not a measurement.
{"formula": "NbFeP", "space_group": "Pnma", "property": "phonon-limited electrical resistivity", "method": {"name": "Harmonic phonons and their coupling to the electrons by linear response in r²SCAN, without spin–orbit coupling, and then the Boltzmann equation, whose result our own script scales to the converged plasma energy", "program": "dft", "known_error": "In our tests it gave 0.35 to 1.6 times the measured resistivities of 37 compounds, and typically 0.85 times."}, "notes": ["The mesh of phonons stands for a supercell 12 Å wide. The electrons' smearing of 0.4 eV, with which the phonons were calculated, can hide a weak charge-density wave. For the sums over the Fermi surface, the phonons and their coupling were interpolated onto a much denser mesh.", "The resistivity that is given without an axis is the inverse of the conductivity's mean over directions, the mean free path is a mean too, and the plasma energy a root mean square.", "In our tests on 20 superconductors, λ in r²SCAN was typically 1.5 times the value inferred from experiment."], "caution": "Some of these results are doubtful; see the notes after them.", "values": {"resistivity_300K_microohm_cm": 48, "resistivity_by_axis_300K_microohm_cm": {"a": 61, "b": 39, "c": 49}, "resistivity_rise_300K_percent_per_K": 0.4, "resistivity_77K_microohm_cm": 4.5, "resistivity_of_8nm_wire_along_best_of_three_axes_300K_microohm_cm": 76, "current_weighted_mean_free_path_300K_nm": 8.1, "drude_lifetime_300K_fs": 31, "electronic_thermal_conductivity_by_wiedemann_franz_300K_W_per_m_K": 15, "plasma_energy_eV": 1.8, "plasma_energy_by_axis_eV": {"a": 1.6, "b": 2.0, "c": 1.8}, "root_mean_square_fermi_speed_1e6_m_per_s": 0.25, "states_of_both_spins_at_fermi_level_per_eV_per_atom": 0.25, "electron_phonon_coupling_lambda": 0.14, "transport_electron_phonon_coupling": 0.15, "phonon_energy_below_which_half_of_the_transport_coupling_lies_meV": 26, "phonon_energy_below_which_half_of_the_resistivity_at_77K_lies_meV": 20}, "structure": {"cell": {"a": 6.12, "b": 3.577, "c": 6.892}, "sites": [["Nb", "4c", 0.0201, 0.25, 0.1774], ["Fe", "4c", 0.1407, 0.25, 0.5628], ["P", "4c", 0.2792, 0.25, 0.8828]], "relaxed_in": "r²SCAN", "starting_structure": "a calculated one from the Materials Project"}, "ground_state": {"method": "r²SCAN", "program": "dft", "energy_above_hull_meV_per_atom": 0, "magnetic_order": "none"}, "notes_on_the_results": {"notes": ["The ground state is a semimetal, whose bands overlap by under 0.5 eV, so the values depend strongly on where the functional puts the bands' edges. Two such crystals that we compared with measurements got only about a third of their measured resistivities.", "In μΩ cm, the resistivity is 1207 times the transport coupling, λ_tr, over the square of the plasma energy in eV, times 0.89 for how fully 300 K excites the phonons, and times 1.00 for the rest: the current favours the states that scatter least, and the bands change within kT of the Fermi level. The rise with temperature and the value at 77 K are by Ziman's formula, which at 77 K lay 10 to 80% above the full Boltzmann equation in our tests.", "The wire is a square one along b, the best of three directions at right angles, whose walls scatter every electron diffusely. Wires in other directions may differ: in our two tests on cubic metals, they gave up to 7% more in NiAl, and about twice as much in ReO₃.", "The mean free path isn't scaled to the converged plasma energy, and its convergence with the mesh for the Fermi surface wasn't checked. With an eighth of the points on the mesh for the Fermi surface, the resistivity comes out within 1%, and the wire's differs by 1%. The full mesh's density of states is within 3% of the converged one. The phonons' own mesh wasn't refined. At q = (0, 0, 0.5), q = (0, 0.5, 0.5), q = (0.5, 0, 0) and q = (0.5, 0.5, 0) in the reciprocal axes of the cell that is given, where a distortion would double the primitive cell, the phonons are merely interpolated, so an instability there could be missed."]}, "run_times": {"this_property": ["r²SCAN single point, 2 runs (12 atoms): 6 s (60 k-points) and 21 s (588 k-points) on 4 vCPUs (AMD EPYC).", "r²SCAN relaxation (12 atoms, 270 k-points, 2 steps): 7 s on 16 vCPUs (AMD EPYC).", "r²SCAN DFPT electron–phonon coupling with its ground state, Boltzmann resistivity and Eliashberg equations (12 atoms, 216 k-points, 8-point q-mesh, 4,096-point fine k- and q-mesh): 60 min on 60 vCPUs (Intel Xeon).", "Together these used 60 vCPU-hours."]}}